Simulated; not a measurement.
{"formula": "HoTm5N6", "space_group": "C2/m", "property": "refractive index and optical absorption", "method": {"name": "r²SCAN by independent particles, moved to HSE06's gap, without excitons, local fields, phonons or spin–orbit coupling", "program": "our DFT code", "known_error": "We have no test with 4f electrons held in the core, and in our tests on 54 other crystals with direct gaps over 1.2 eV, it missed the refractive index measured below the gap by 3% on average."}, "notes": ["The 4f electrons of Ho and Tm are held in the core, so every transition from or to them is missing, and the real crystal can absorb light below these onsets.", "The onsets share the error of HSE06's gap. In our tests on six semiconductors with 4f electrons in the core, HSE06's gap was narrower than the measured one, mostly an edge of absorption, by 0.35 eV on average and by up to 0.6.", "Coordinates of k are in the reciprocal axes of the conventional cell.", "The remaining notes are on the crystal's structure and ground state.", "Ho and Tm are calculated as trivalent, with their 4f electrons held in the core, so those moments and levels are left out. Their PAW files are pslibrary's, regenerated with an added f projector that was set by agreement with VASP.", "Tm's empty 4f level may really lie below the conduction band, and narrow the gap."], "caution": "The crystal's structure or ground state is in some doubt; see the notes after the results.", "values": {"refractive_index_at_long_wavelengths": 2.93, "electronic_permittivity": 8.56, "refractive_index_at_589_nm": 3.05, "birefringence_at_long_wavelengths": 0.0, "birefringence_at_589_nm": 0.007, "abbe_number": null, "onset_of_direct_absorption_at_1_per_μm_eV": 1.53, "onset_above_band_gap_eV": 0.54, "onset_of_direct_absorption_at_10_per_μm_eV": 1.61, "direct_absorption_at_589_nm_per_μm": 19, "efficiency_of_an_ideal_solar_cell_0.5_μm_thick_by_direct_absorption_percent": 17.6}, "structure": {"cell": {"a": 5.872, "b": 10.171, "c": 5.872, "beta": 109.47}, "sites": [["Ho", "2a", 0, 0, 0], ["Tm", "2d", 0, 0.5, 0.5], ["Tm", "4g", 0, 0.3333, 0], ["Tm", "4h", 0, 0.167, 0.5], ["N", "4i", 0.2515, 0, 0.749], ["N", "8j", 0.2488, 0.3324, 0.7491]], "relaxed_in": "r²SCAN", "starting_structure": "a calculated one from the Alexandria database"}, "ground_state": {"method": "r²SCAN", "program": "our DFT code", "energy_above_hull_meV_per_atom": 4, "magnetic_order_without_4f_moments": "none"}, "notes_on_the_results": {"notes": ["Every transition is moved up by 0.56 eV, which makes the least direct gap 1.53 eV, as in HSE06. The band gap in HSE06 is 0.98 eV, and without phonons nothing is absorbed between the two.", "The transition across r²SCAN's least direct gap, at the zone-boundary point k = (0.5, 0.5, −0.5), is allowed: its Kane energy 2|p|²/m is 3.84 eV, as a mean over polarisations. That is summed over the 2 transitions within about 0.03 eV of the lowest.", "Up to 9 eV, the mean ε₂, smoothed by 0.1 eV, has a peak of 5.5 at 2.0 eV.", "Light of 589 nm lies above the direct gap, so the index there is the real part of a complex one, which we haven't tested and which can change fast with the wavelength. The mean index doesn't rise from 656 nm to 486, where it is 3.23 and 2.81, so it has no Abbe number.", "Sunlight (AM1.5G) offers 49.1 mA/cm² above the band gap of 0.98 eV, of which a film 500 nm thick on a mirror, with no reflection at its front, absorbs 28.1 by direct transitions. With only the radiative loss of a perfect absorber with that gap, a film's efficiency would be 17.6%. With so indirect a gap a real film also absorbs with a phonon's help, as silicon does, and could be far more efficient.", "The remaining notes are on the crystal's structure and ground state.", "In r²SCAN, a gap as narrow as this crystal's is often half the real one, or less."]}, "run_times": {"this_property": ["Our DFT code, HSE06 single point with band energies (12 atoms, 100 k-points, bands at 5 k-points): 4.5 min on 16 vCPUs (Intel Xeon).", "Our DFT code, r²SCAN single point with independent-particle optics (12 atoms, 6×6×6 k-mesh, 115 bands, k·p interpolation between the k-points): 3.1 min on 4 vCPUs (Intel Xeon).", "Our DFT code, r²SCAN single point with independent-particle optics (12 atoms, 6×6×6 k-mesh, 1 k-point for the optics, 46 empty bands): 44 s on 4 vCPUs (Intel Xeon).", "Together these used 87 vCPU-minutes."]}}